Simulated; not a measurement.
{"material": "amorphous SiO₂/largely crystalline HfO₂ with an oxide layer of 75% Lu and 25% Ti", "family": "dipole layers between amorphous silica and largely crystalline hafnia", "design": {"dopant": "Lu", "codopant": "Ti", "share": 25}, "added_cations_1e14_per_cm2": {"Lu": 5.44, "Ti": 1.81}, "method": "Learned potentials made this structure. NEP89 quenched the two films, and PET-MAD relaxed them, and then, with every mass set to 25 u, melted the middle of the stack at 5000 K, held it at 3200 K for 4.5 ps, cooled it to 1400 K in 9 ps and then to 100 K, and relaxed it. r²SCAN at 500 eV (PAW, Γ point, dipole correction) then relaxed it for up to 12 steps, towards 0.12 eV/Å. Atoms tagged 0 stayed where the potentials put them, and those tagged 2 moved as one body. The undoped stacks' and crystalline oxides' values were calculated beforehand in the DFT code, with the same PAW files. A threshold shift is the vacuum step of a blank, which is the same stack with a layer of HfO₂, less this stack's.", "check_against_measurements": "This method missed its check: for six elements, differences between mean shifts were 0.32 V off, where 0.25 was allowed and predicting no change gives 0.44. That supports a large change's direction, and not its size. The other quantities are unchecked. No measured shift was compared for Lu. Measured with Ti alone, in other stacks: about +0.25 V for 1 nm of its oxide (Maeng et al., Applied Physics Letters 96, 082905, 2010).", "limits": "There is no silicon channel, gate metal or fixed charge, and the layer was put at the interface by hand. The potentials have no explicit long-range electrostatics. PET-MAD's energies favour large dipoles more than r²SCAN's do, so it probably exaggerates differences between layers. The slab's free faces can set its gap. The melt's height is fixed by an assumed volume for each oxide, which the added thickness mostly repeats.", "note": "This is one small glass. Its step scatters from glass to glass by 0.6 to 1.2 V, depending on the layer, so only the mean of many is a prediction. A state's shares are as the DFT code divides it among the atoms, and another division would give other shares.", "zero_of_the_shifts": "The blank only adds HfO₂ to HfO₂, which should shift nothing, yet its vacuum step lies 0.26 ± 0.05 V from that of the stack with no layer, for an unknown cause. So the zero of these shifts is unsure by about that much, and those from the blank were mostly more negative than the measured ones. This layer's mean shift is negative from the blank and positive from the stack with no layer, so the calculation doesn't show which way it moves a threshold.", "threshold_shift_of_all_cells_V": {"mean": -0.221, "standard_error": 0.071, "cells": 128, "mean_from_the_stack_with_no_layer": 0.044}, "r2SCAN": {"vacuum_step_hafnia_less_silica_eV": -2.547, "slab_gap_eV": 2.854, "highest_filled_state_shares": {"O": 0.94, "Si": 0.03, "Hf": 0.0, "Lu": 0.03, "Ti": 0.0}, "lowest_empty_state_shares": {"O": 0.2, "Si": 0.0, "Hf": 0.05, "Lu": 0.02, "Ti": 0.72}, "threshold_shift_V": 1.445, "largest_force_left_eV_per_angstrom": 0.109, "dopants": {"Lu": {"effective_coordination_number": 5.23, "oxygen_bond_angstrom": 2.197, "share_of_its_oxygens_on_Si": 0.44, "share_of_its_oxygens_on_Hf": 0.59}, "Ti": {"effective_coordination_number": 4.46, "oxygen_bond_angstrom": 1.883, "share_of_its_oxygens_on_Si": 0.2, "share_of_its_oxygens_on_Hf": 0.6}}, "Si_O_Si_bridges": 41, "oxygens_on_one_Si": 14, "O_O_bonds": 0}, "structure_from_the_learned_potentials": {"cell_angstrom": [10.5, 10.5, 29.0], "elements": "O Si O Si O O Si Si O Si O Si O O O O Si O O O O Si Si O O O Si O O O O O Si O O O O Si O O O O Si O O Si Si Si O O O Si O O Si O O O O O O Si Si O O O O O Si Si Si Si O O O O O Hf O Hf O Hf O O O O Hf O O O Hf O O O Hf Hf O O O O O Hf O O O Hf O O O O O Hf Hf Hf Hf Hf Hf O O Hf O O O O Hf Hf O Hf O O Hf O Hf O O O O Hf Hf Hf O O O O O Lu O O O O O Ti Lu O O Lu O O O O Ti Lu Lu Lu O", "tags": "110001111000001110101000011001101010100010010100000011001001111111111100121211121111221212211211111221221222122112122122212212122222111122121211111111111111111111111", "positions_angstrom": [[5.509, 7.696, 15.505], [6.854, 2.213, 11.269], [5.775, 4.204, 5.579], [0.482, 7.724, 6.222], [7.397, 4.171, 7.589], [2.632, 3.609, 10.004], [5.545, 10.392, 10.897], [3.541, 7.066, 11.667], [6.723, 5.351, 10.578], [7.151, 4.893, 6.142], [1.87, 5.605, 8.458], [2.647, 4.184, 8.468], [4.549, 8.046, 6.48], [10.038, 4.964, 7.454], [7.176, 2.626, 9.712], [6.599, 5.922, 13.263], [6.191, 6.688, 9.918], [0.224, 9.252, 5.678], [7.471, 7.711, 9.833], [6.677, 8.81, 7.593], [5.408, 1.481, 11.145], [1.114, 0.074, 6.131], [10.056, 5.0, 5.823], [2.691, 8.866, 8.383], [0.391, 0.531, 7.499], [0.84, 4.435, 11.926], [1.941, 3.303, 11.458], [0.072, 7.45, 7.798], [1.223, 1.496, 5.349], [10.218, 5.902, 9.972], [10.454, 10.067, 12.131], [8.544, 4.627, 5.318], [2.732, 9.259, 9.921], [0.797, 4.043, 5.342], [2.997, 2.898, 12.639], [3.434, 2.932, 5.634], [6.736, 10.19, 9.791], [5.918, 7.465, 7.111], [4.088, 4.281, 7.733], [10.306, 6.548, 5.34], [0.204, 6.919, 12.432], [8.363, 1.619, 7.684], [0.286, 5.98, 8.478], [1.009, 1.981, 11.443], [2.669, 10.062, 6.184], [7.22, 5.012, 12.107], [9.507, 0.617, 8.306], [7.537, 9.067, 8.939], [5.611, 6.534, 8.404], [2.092, 7.518, 6.17], [8.942, 9.605, 8.411], [4.738, 3.371, 6.536], [7.8, 1.176, 12.14], [9.799, 1.02, 9.846], [7.131, 2.637, 8.074], [1.788, 3.089, 7.596], [8.833, 5.116, 12.079], [5.706, 2.26, 7.307], [6.842, 6.506, 6.174], [3.023, 5.62, 12.007], [4.163, 9.868, 10.296], [0.416, 0.584, 10.951], [2.838, 2.824, 14.247], [5.066, 7.245, 10.992], [1.392, 2.214, 14.709], [2.495, 7.901, 10.753], [9.18, 10.163, 14.674], [1.582, 10.32, 10.142], [4.169, 7.675, 16.434], [10.269, 5.604, 11.57], [1.808, 2.898, 5.958], [3.081, 8.616, 6.818], [9.043, 8.232, 20.208], [2.009, 9.158, 23.678], [8.05, 3.078, 18.477], [5.509, 9.156, 23.674], [5.075, 8.091, 19.683], [0.336, 0.971, 19.185], [8.973, 0.728, 19.929], [3.76, 2.759, 23.24], [8.698, 7.677, 16.444], [3.736, 2.568, 19.568], [5.45, 5.379, 20.141], [0.146, 9.523, 18.359], [3.762, 4.228, 21.849], [7.261, 4.227, 21.858], [7.205, 4.54, 19.574], [2.018, 6.715, 23.622], [1.482, 2.728, 19.514], [0.259, 4.231, 21.861], [7.259, 2.754, 23.244], [2.522, 8.016, 19.334], [7.411, 9.681, 18.316], [9.009, 6.714, 23.629], [3.818, 6.383, 19.499], [0.489, 4.514, 19.246], [7.272, 6.433, 18.696], [3.856, 1.112, 18.263], [5.79, 2.832, 19.689], [2.013, 3.907, 23.67], [7.263, 1.502, 21.658], [3.786, 9.657, 19.202], [3.768, 6.756, 21.664], [0.252, 1.505, 21.663], [10.322, 1.476, 17.333], [5.512, 5.346, 22.146], [0.257, 9.477, 21.864], [7.262, 6.755, 21.667], [2.894, 4.385, 14.728], [3.758, 9.476, 21.857], [9.007, 3.906, 23.678], [0.401, 7.997, 19.633], [10.499, 3.05, 15.781], [3.761, 8.008, 23.25], [10.189, 6.234, 16.336], [0.259, 8.01, 23.257], [9.009, 5.347, 22.154], [2.066, 0.053, 20.02], [5.511, 1.463, 23.61], [7.26, 8.007, 23.254], [3.758, 1.502, 21.658], [8.573, 2.582, 15.381], [7.262, 9.474, 21.86], [5.511, 6.712, 23.623], [9.983, 8.636, 13.433], [0.258, 2.759, 23.248], [8.562, 4.958, 16.582], [5.51, 0.09, 22.141], [0.261, 6.757, 21.672], [9.007, 9.158, 23.682], [2.008, 0.094, 22.147], [5.507, 3.904, 23.67], [7.17, 8.197, 19.683], [5.532, 0.09, 20.039], [6.043, 4.366, 16.433], [3.673, 7.742, 13.154], [2.008, 1.467, 23.614], [9.008, 0.094, 22.148], [7.083, 1.2, 19.202], [2.012, 5.347, 22.148], [6.589, 1.556, 17.2], [9.006, 1.464, 23.621], [0.185, 6.525, 18.358], [0.639, 4.257, 17.31], [3.6, 4.252, 18.522], [1.928, 6.139, 13.87], [9.127, 4.9, 20.084], [0.428, 7.644, 14.977], [1.988, 5.512, 20.089], [0.213, 4.924, 14.891], [6.769, 3.476, 12.26], [7.595, 10.409, 13.491], [4.958, 0.625, 16.2], [6.384, 10.442, 14.79], [5.96, 9.711, 12.295], [3.95, 4.705, 16.491], [3.986, 2.127, 15.169], [3.998, 9.179, 17.105], [2.979, 6.771, 15.828], [4.652, 6.57, 17.591], [7.497, 3.222, 16.638], [9.078, 9.787, 16.803], [6.977, 6.418, 16.58], [5.832, 7.859, 13.35], [8.031, 8.535, 13.145]]}, "structure_after_r2SCAN": {"cell_angstrom": [10.5, 10.5, 29.0], "elements": "O Si O Si O O Si Si O Si O Si O O O O Si O O O O Si Si O O O Si O O O O O Si O O O O Si O O O O Si O O Si Si Si O O O Si O O Si O O O O O O Si Si O O O O O Si Si Si Si O O O O O Hf O Hf O Hf O O O O Hf O O O Hf O O O Hf Hf O O O O O Hf O O O Hf O O O O O Hf Hf Hf Hf Hf Hf O O Hf O O O O Hf Hf O Hf O O Hf O Hf O O O O Hf Hf Hf O O O O O Lu O O O O O Ti Lu O O Lu O O O O Ti Lu Lu Lu O", "tags": "110001111000001110101000011001101010100010010100000011001001111111111100121211121111221212211211111221221222122112122122212212122222111122121211111111111111111111111", "positions_angstrom": [[5.618, 8.031, 15.25], [6.881, 2.342, 11.247], [5.775, 4.204, 5.579], [0.482, 7.724, 6.222], [7.397, 4.171, 7.589], [2.655, 3.611, 9.982], [5.603, 10.522, 10.846], [3.578, 7.266, 11.564], [6.707, 5.424, 10.662], [7.151, 4.893, 6.142], [1.87, 5.605, 8.458], [2.647, 4.184, 8.468], [4.549, 8.046, 6.48], [10.038, 4.964, 7.454], [7.214, 2.733, 9.704], [6.75, 6.019, 13.344], [6.217, 6.716, 9.896], [0.224, 9.252, 5.678], [7.51, 7.712, 9.823], [6.677, 8.81, 7.593], [5.444, 1.605, 11.091], [1.114, 0.074, 6.131], [10.056, 5.0, 5.823], [2.691, 8.866, 8.383], [0.391, 0.531, 7.499], [0.914, 4.533, 11.91], [1.965, 3.374, 11.424], [0.072, 7.45, 7.798], [1.223, 1.496, 5.349], [10.183, 5.892, 9.954], [10.598, 10.092, 11.938], [8.544, 4.627, 5.318], [2.793, 9.454, 9.85], [0.797, 4.043, 5.342], [3.112, 3.029, 12.522], [3.434, 2.932, 5.634], [6.81, 10.235, 9.789], [5.918, 7.465, 7.111], [4.088, 4.281, 7.733], [10.306, 6.548, 5.34], [0.196, 6.998, 12.335], [8.363, 1.619, 7.684], [0.286, 5.98, 8.478], [0.996, 2.085, 11.489], [2.669, 10.062, 6.184], [7.269, 5.066, 12.161], [9.507, 0.617, 8.306], [7.537, 9.067, 8.939], [5.611, 6.534, 8.404], [2.092, 7.518, 6.17], [8.942, 9.605, 8.411], [4.738, 3.371, 6.536], [7.896, 1.324, 12.04], [9.828, 1.093, 9.812], [7.131, 2.637, 8.074], [1.788, 3.089, 7.596], [8.879, 5.092, 12.082], [5.706, 2.26, 7.307], [6.842, 6.506, 6.174], [3.053, 5.816, 11.822], [4.264, 9.984, 10.176], [0.506, 0.712, 10.85], [3.012, 3.067, 14.125], [5.116, 7.405, 10.917], [1.596, 2.448, 14.647], [2.501, 8.188, 10.798], [9.381, 10.379, 14.428], [1.746, 10.627, 10.006], [4.302, 8.007, 16.205], [10.286, 5.637, 11.546], [1.808, 2.898, 5.958], [3.081, 8.616, 6.818], [9.237, 8.649, 19.958], [2.2, 9.642, 23.41], [8.258, 3.448, 18.246], [5.7, 9.64, 23.406], [5.278, 8.545, 19.439], [0.514, 1.36, 18.921], [9.17, 1.134, 19.704], [3.951, 3.242, 22.972], [8.869, 8.018, 16.2], [3.925, 2.934, 19.309], [5.655, 5.84, 19.882], [0.332, 9.915, 18.108], [3.953, 4.712, 21.581], [7.452, 4.71, 21.59], [7.385, 4.948, 19.272], [2.209, 7.199, 23.354], [1.658, 3.127, 19.249], [0.45, 4.715, 21.593], [7.45, 3.238, 22.976], [2.71, 8.442, 19.098], [7.577, 10.082, 18.096], [9.2, 7.198, 23.361], [4.01, 6.804, 19.246], [0.67, 4.911, 19.024], [7.46, 6.824, 18.384], [4.025, 1.5, 17.969], [5.966, 3.273, 19.422], [2.204, 4.39, 23.402], [7.454, 1.985, 21.39], [3.969, 10.067, 18.951], [3.958, 7.24, 21.396], [0.442, 1.989, 21.395], [10.451, 1.846, 17.106], [5.703, 5.829, 21.878], [0.448, 9.96, 21.596], [7.453, 7.238, 21.399], [3.03, 4.638, 14.56], [3.949, 9.96, 21.589], [9.198, 4.389, 23.41], [0.59, 8.387, 19.36], [10.654, 3.37, 15.574], [3.952, 8.491, 22.982], [10.348, 6.542, 16.133], [0.45, 8.493, 22.989], [9.2, 5.83, 21.886], [2.276, 0.509, 19.764], [5.701, 1.946, 23.342], [7.45, 8.49, 22.986], [3.949, 1.985, 21.39], [8.737, 2.902, 15.146], [7.452, 9.957, 21.591], [5.702, 7.196, 23.355], [10.08, 8.756, 13.267], [0.449, 3.242, 22.98], [8.716, 5.287, 16.34], [5.701, 0.574, 21.873], [0.452, 7.241, 21.404], [9.198, 9.641, 23.414], [2.199, 0.577, 21.878], [5.698, 4.388, 23.402], [7.376, 8.546, 19.393], [5.666, 0.595, 19.787], [6.208, 4.716, 16.301], [3.768, 7.883, 13.065], [2.198, 1.95, 23.346], [9.198, 0.578, 21.879], [7.273, 1.614, 18.962], [2.203, 5.831, 21.88], [6.762, 1.94, 16.997], [9.196, 1.947, 23.353], [0.37, 6.911, 18.114], [0.759, 4.62, 17.099], [3.764, 4.645, 18.316], [2.037, 6.36, 13.71], [9.296, 5.33, 19.824], [0.63, 7.9, 14.789], [2.166, 5.956, 19.828], [0.356, 5.21, 14.692], [6.745, 3.554, 12.306], [7.736, 10.569, 13.381], [5.147, 0.943, 16.025], [6.688, 10.725, 14.79], [5.997, 9.907, 12.284], [4.124, 5.038, 16.29], [4.232, 2.452, 14.986], [4.138, 9.515, 16.863], [3.109, 7.052, 15.684], [4.863, 6.948, 17.364], [7.672, 3.564, 16.403], [9.212, 10.135, 16.546], [7.139, 6.754, 16.248], [5.941, 7.967, 13.126], [8.108, 8.673, 13.056]]}, "run_times": ["melt and quench of 2 cells with the learned potential PET-MAD, 64 runs (165 atoms): 2,186 to 5,502 s each on 4 vCPUs (AMD EPYC, Intel Xeon).", "r²SCAN relaxation, 128 runs (165 atoms): 105 to 862 s each on 16 vCPUs (AMD EPYC, Intel Xeon).", "HSE06 single point, 4 runs (165 atoms): 472 to 562 s each on 16 vCPUs (AMD EPYC)."]}